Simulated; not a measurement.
{"formula": "VFe2Ni", "space_group": "P4/mmm", "property": "orbital make-up of the electronic states", "method": {"name": "r²SCAN, with Löwdin's projections of the states", "program": "our DFT code", "known_error": "In our tests on 61 crystals, our DFT code and VASP agreed within 0.05 eV on a centre and 1 point on a share nine times in ten, but another choice of orbitals often changes a share by 10 to 60% of itself, and typically moves a centre by 0.1 eV, or by 0.3 for an early metal's d and 0.7 for a metal's p."}, "notes": ["Our DFT code projects the states on free atoms' orbitals, made orthogonal by Löwdin's method, and our own script averages over energy, so counts and shares are approximate.", "A shell's centre is the mean energy of the middle 80% of its filled states, over all its element's atoms, and its marks are the means around their 10% and 90% points. Its count includes its share of the bonds, so a formally empty shell has one too.", "Energies are from the Fermi level, and states are counted down to −12 eV, or −17 for V 3d. A shell may have gaps between its marks, so its centre is a mean and needn't be a level. Weight in a distant band can pull a mark far out, and the centre too.", "Densities of states are of both spins, and are converged to about 5%, except beside narrow peaks and in dips. Those at the Fermi level are averaged over about 0.1 eV, so beside a steep edge they take in its tail.", "The rest of the states lies in shells that aren't named, such as most elements' outer s, or in no orbital, as between the atoms. Most metals' empty p shells aren't projected on, so their neighbours' counts and shares take in part of that weight.", "The remaining notes are on the crystal's structure and ground state.", "r²SCAN puts the magnetic metals Cr, Fe and Co too low in energy beside many of their compounds, so one that has been made can seem unstable, most of all where that element is among its competing phases.", "r²SCAN can give a metal moments that are too large, or that the real one lacks, and can choose the wrong order."], "caution": "The crystal's structure or ground state is in some doubt; see the notes after the results.", "structure": {"cell": {"a": 3.603, "c": 3.58}, "sites": [["V", "1a", 0, 0, 0], ["Fe", "2e", 0, 0.5, 0.5], ["Ni", "1c", 0.5, 0.5, 0]], "relaxed_in": "r²SCAN", "starting_structure": "a calculated one from the Alexandria database"}, "values": {"filled_shells": {"V 3d": {"electrons_per_atom": 3.9, "centre_eV": -2.44, "lower_mark_eV": -4.5, "upper_mark_eV": -0.6}, "Fe 3d": {"electrons_per_atom": 6.8, "centre_eV": -2.74, "lower_mark_eV": -4.5, "upper_mark_eV": -0.8}, "Ni 3d": {"electrons_per_atom": 8.8, "centre_eV": -2.27, "lower_mark_eV": -4.0, "upper_mark_eV": -0.9}}, "states_at_the_fermi_level_per_eV_per_atom": 0.51, "mean_states_per_eV_per_atom_in_ranges_from_the_fermi_level": {"−1.5 to 0 eV": 1.15, "−0.3 to 0 eV": 0.62, "0 to 0.3 eV": 0.47, "0 to 1.5 eV": 1.03}, "shares_at_the_fermi_level_percent": {"Fe 3d": 49, "V 3d": 26, "Ni 3d": 17, "the rest": 8}, "states_at_the_fermi_level_per_eV_per_atom_of_its_element": {"V 3d": 0.53, "Fe 3d": 0.5, "Ni 3d": 0.36}}, "ground_state": {"method": "r²SCAN", "program": "our DFT code", "energy_above_hull_meV_per_atom": 55, "magnetic_order": "ferrimagnetic"}, "notes_on_the_results": {"notes": ["Within 1.5 eV of the Fermi level the density of states, per eV and atom and averaged over about 0.1 eV, is highest (2.52) at the upper end of that range. Within 1.5 eV of the Fermi level it is lowest (0.42) at +0.30 eV.", "The remaining notes are on the crystal's structure and ground state.", "Learned potentials relaxed some other structures of this formula and put them higher, and DFT didn't calculate them, so one may still be lower."]}, "run_times": {"this_property": ["Our DFT code, r²SCAN single point with density of states (4 atoms, 10×10×10 k-mesh, 18×18×18 k-mesh for the density of states, spin-polarised): 68 s on 4 vCPUs (AMD EPYC)."]}}